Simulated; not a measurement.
{"formula": "Sc0.631Y0.369N", "space_group": "Fm-3m", "property": "random alloy", "of": {"alloy": "Sc1-xYxN", "x": 0.369}, "method": {"name": "r²SCAN on a special quasirandom cell of 130 atoms, at 0 K and without the entropy of mixing; the gap is HSE06's without spin–orbit coupling, self-consistent on one k-point, plus what a dense mesh adds in the end members, and with degenerate band edges averaged", "program": "The DFT code, and icet 4.0 for the arrangement", "known_error": "In our tests on 150 semiconductors to which it gave 1 to 4 eV, HSE06 missed the measured gap by 0.3 eV on average, and was up to about 1 eV too narrow in ionic ones; in 15 alloys, mostly of tetrahedral semiconductors, its bowing was 0.2 eV off on average."}, "notes": ["The distances are means over each shared site's 6 nearest atoms.", "The formation energy is relative to hcp Sc (ferromagnetic in r²SCAN, unlike the real metal; the moments lower it by about 40 meV per atom), hcp Y (ferromagnetic in r²SCAN, unlike the real metal; the moments lower it by about 40 meV per atom) and N₂ molecules.", "Our list of phases has no other structure of this formula, so none was compared."], "structure": {"cell": {"a": 4.657}, "sites": [[{"Sc": 0.631, "Y": 0.369}, "4a", 0, 0, 0], ["N", "4b", 0.5, 0.5, 0.5]], "relaxed_in": "r²SCAN", "starting_structure": "one between the relaxed ScN and YN, both begun in the structure of ScN, which is a measured one from the Crystallography Open Database"}, "values": {"band_gap_eV": 1.02, "band_gap_with_spin_orbit_eV": 1.01, "gap_type": "indirect", "valence_top_at": "Γ", "conduction_bottom_at": "X", "least_direct_gap_at_the_points_calculated_eV": 1.77, "bowing_at_this_x_eV": -0.14, "end_members_gaps_in_this_structure_eV": {"ScN": 0.92, "YN": 1.1}, "mixing_energy_meV_per_atom": 63.2, "interaction_parameter_eV_per_shared_site": 0.543, "formation_energy_eV_per_atom": -2.035, "density_g_per_cm3": 4.94, "volume_Å3_per_atom": 12.63, "volume_above_vegards_law_percent": 0.8, "mean_nearest_neighbour_distances_Å": {"Sc–N": 2.3, "Y–N": 2.38}}, "ground_state": {"method": "r²SCAN", "program": "dft", "energy_above_hull_meV_per_atom": 63}, "notes_on_the_results": {"notes": ["The structure is the supercell's average, in ScN's symmetry, and the atoms lie up to 0.17 Å from its sites. A learned potential took the relaxation's first steps, and DFT finished it."]}, "run_times": {"this_property": ["r²SCAN single point, 10 runs (2 atoms): from 2 s (7×7×7 k-mesh, spin-polarised) to 6 s (520 k-points) on 4 vCPUs (AMD EPYC), summing to 34 s.", "r²SCAN relaxation, 2 runs (2 atoms, 9×9×9 k-mesh, 4 steps): 2 to 5 s each on 4 vCPUs (AMD EPYC).", "r²SCAN relaxation (130 atoms, 2×2×2 k-mesh, 4 steps): 87 s on 16 vCPUs (AMD EPYC).", "r²SCAN single point with band energies, 6 runs (2 atoms): from 2 s (10×10×10 k-mesh, bands at 12 k-points) to 4 s (65 k-points, bands at 2 k-points) on 4 vCPUs (AMD EPYC), summing to 21 s.", "r²SCAN single point with band energies (130 atoms, 1 k-point, bands at 4 k-points): 26 s on 16 vCPUs (AMD EPYC).", "The learned potential PET-MAD, first guess at the structure, which DFT may not use (2 atoms): 16 s on 4 vCPUs (AMD EPYC).", "The learned potential PET-MAD, relaxations of the shaken end members, with the choice of their supercell (130 atoms): 33 s on 4 vCPUs (Intel Xeon).", "HSE06 single point with band energies, 4 runs (2 atoms, bands at 2 k-points): from 5 s to 10 s (both of those: 65 k-points) on 16 vCPUs (AMD EPYC), summing to 33 s.", "icet and the learned potential PET-MAD, search for a special quasirandom structure, and its relaxation to start DFT from (130 atoms): 32 s on 4 vCPUs (Intel Xeon).", "r²SCAN+SOC single point with band energies, 2 runs (2 atoms, 65 k-points, bands at 2 k-points): 5 to 6 s each on 4 vCPUs (AMD EPYC).", "HSE06 single point with unfolded bands (130 atoms, 1 k-point, bands at 2 k-points): 22 min on 16 vCPUs (AMD EPYC).", "Together these used 6.6 vCPU-hours.", "Its runs, timed or not, include those on its pure end members."]}}